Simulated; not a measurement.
{"formula": "Na2Ca3PuS6", "space_group": "C2/m", "property": "Bader charges", "method": {"name": "r²SCAN, with Bader's analysis of the density", "program": "our DFT code", "known_error": "In our tests on over 100 crystals, our DFT code's and VASP's mean charges of an element differed by 0.01 e in the median, and by about 0.3 e at most, in perchlorates, where our DFT code's match a calculation with all the electrons."}, "notes": ["A Bader charge is not an oxidation state: in a salt it's usually smaller, and in an alloy it also counts how the atoms share the space.", "Our own script averages the atoms' charges, and gives any maximum of the density on a bond between two like atoms of a non-metal or metalloid to those atoms.", "The values leave out spin–orbit coupling.", "The remaining notes are on the crystal's structure and ground state.", "A partly filled 5f shell has several states in r²SCAN, and a calculation can end in one that is up to 0.1 eV per atom above the lowest, with another gap and another ranking of the magnetic orders.", "r²SCAN puts the filled 5f levels of plutonium too high and the empty ones too low, so the real gap may be much wider than r²SCAN's.", "r²SCAN can choose the wrong magnetic order, or give one to a crystal that really has none."], "caution": "The crystal's structure or ground state is in some doubt; see the notes after the results.", "structure": {"cell": {"a": 6.959, "b": 12.024, "c": 6.942, "beta": 109.54}, "sites": [["Na", "4g", 0, 0.166, 0], ["Ca", "2c", 0, 0, 0.5], ["Ca", "4h", 0, 0.3293, 0.5], ["Pu", "2b", 0, 0.5, 0], ["S", "4i", 0.2698, 0, 0.2463], ["S", "8j", 0.2411, 0.3423, 0.2503]], "relaxed_in": "r²SCAN", "starting_structure": "a calculated one from the Alexandria database"}, "values": {"mean_charges_e": {"Na": 0.86, "Ca": 1.52, "Pu": 2.01, "S": -1.38}, "mean_basin_volumes_Å3": {"Na": 9.1, "Ca": 13.3, "Pu": 19.0, "S": 32.8}}, "ground_state": {"method": "r²SCAN", "program": "our DFT code", "energy_above_hull_meV_per_atom": 17, "magnetic_order": "ferromagnetic", "kind_of_order_is_decided_in_this_method": false}, "notes_on_the_results": {"notes": ["The remaining notes are on the crystal's structure and ground state.", "The ground state's moments on plutonium are the spins alone, without the orbital moments that spin–orbit coupling brings. The real moments on plutonium, and their order, may be quite different, or they may vanish.", "The magnetic order is undecided, since the lowest states are too close to rank with confidence.", "The gap depends on the order: in r²SCAN and on the same k-points, another state, with opposed spins and no net moment, has a gap that is 0.12 eV wider."]}, "run_times": {"this_property": ["Our DFT code, r²SCAN single point with Bader charges (12 atoms, 180 k-points, spin-polarised): 46 s on 16 vCPUs (Intel Xeon)."]}}